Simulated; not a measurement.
{"formula": "ErPtSb", "space_group": "F-43m", "property": "surface energy and band edges", "of": {"face": "(1 1 1)", "terminations": ["Sb, with Pt at 0.94 Å beneath it as cut", "Er, with Pt at 0.94 Å beneath it as cut"]}, "method": {"name": "r²SCAN on a slab", "program": "our DFT code"}, "notes": ["The cut breaks 16.2 Er–Sb (3.26 Å), 5.4 Er–Pt (2.83 Å) and 5.4 Pt–Sb (2.83 Å) bonds per nm², for the two new faces together.", "The slab's two sides differ, so its energy and stress are their means, and any pair of numbers is in the order of the terminations.", "The slab is bare and stoichiometric. A learned potential (PET-OMat) chose its cut.", "The values leave out spin–orbit coupling.", "The remaining notes are on the crystal's structure and ground state.", "Er is calculated as trivalent, with its 4f electrons held in the core, so their moment and levels are left out. Its PAW file is pslibrary's, regenerated with an added f projector that was set by agreement with VASP.", "The ground state's band edges weren't searched for again with spin–orbit coupling, so its gap with that may be too wide. The ground state's two gaps alone don't show whether spin–orbit coupling has inverted the bands.", "With spin–orbit coupling a gap in r²SCAN is usually too narrow, unless the bands are inverted, so it needn't be nearer the real one than the gap without.", "The ground state's values with spin–orbit coupling are our DFT code's without it, plus the changes that VASP finds in r²SCAN, since our DFT code can't add it with our PAW files that hold 4f electrons in the core."], "caution": "Some of these results are doubtful; see the notes after them.", "values": {"mean_surface_energy_J_per_m2": null, "ionisation_energy_eV": null, "electron_affinity_eV": null}, "structure": {"cell": {"a": 6.53}, "sites": [["Er", "4a", 0, 0, 0], ["Pt", "4c", 0.25, 0.25, 0.25], ["Sb", "4b", 0.5, 0.5, 0.5]], "relaxed_in": "r²SCAN", "starting_structure": "a calculated one from the Materials Project", "slab": {"atoms": 18, "thickness_A": 22.6, "surface_cell": {"a": 4.62, "b": 4.62, "gamma": 120.0}}}, "ground_state": {"method": "r²SCAN", "program": "our DFT code", "energy_above_hull_meV_per_atom": 0, "magnetic_order_without_4f_moments": "none"}, "notes_on_the_results": {"notes": ["As cut, the slab has an electric field inside, from a polar cut or from charge that passes between its sides, and it wasn't relaxed. Another termination of this face needn't have one. Such a field tilts a slab's levels, and makes its energy depend on its thickness. So its figures are unreliable, and none is given as a value.", "The remaining notes are on the crystal's structure and ground state.", "Without spin–orbit coupling, a narrow gap in r²SCAN of a compound of Sb, Te, Hg or Tl can be too wide as well as too narrow."], "on_the_method": {"known_error": "None applies, since it gives no value."}}, "run_times": {"this_property": ["The learned potential PET-OMat, first guess at the structure, which DFT may not use (3 atoms): 10 s on 4 vCPUs (AMD EPYC).", "The learned potential PET-OMat, screening and relaxations of candidate slabs, 4 runs (at most 128 atoms): from 21 s (1 face) to 1.8 min (8 faces) on 16 vCPUs (AMD EPYC), summing to 3.2 min.", "Our DFT code, r²SCAN relaxation in a fixed cell, 14 runs (cell with vacuum): from 16 s (15 atoms, 25 k-points, 5 steps) to 4.6 min (66 atoms, 20 k-points, 6 steps) on 16 vCPUs (AMD EPYC), summing to 17 min.", "Our DFT code, r²SCAN single point, 17 runs: from 22 s (18 atoms, 144 k-points, cell with vacuum) to 6.6 min (66 atoms, 42 k-points, cell with vacuum) on 16 vCPUs (AMD EPYC), summing to 31 min.", "Our DFT code, r²SCAN single point, 16 runs: from 10 s (3 atoms, 441 k-points) to 98 s (21 atoms, 49 k-points, cell with vacuum) on 4 vCPUs (AMD EPYC), summing to 14 min.", "Our DFT code, r²SCAN single point with band energies, 4 runs (cell with vacuum): from 31 s (21 atoms, 49 k-points, bands at 28 k-points) to 6.4 min (66 atoms, 42 k-points, bands at 17 k-points) on 16 vCPUs (AMD EPYC), summing to 10 min.", "Our DFT code, r²SCAN single point with band energies, 2 runs (3 atoms, bands at 1 k-point): 5 s (7×7×7 k-mesh) and 6 s (6×6×6 k-mesh) on 4 vCPUs (AMD EPYC).", "Our DFT code, HSE06 single point, 5 runs: from 8 s (3 atoms, 6×6×6 k-mesh) to 91 min (30 atoms, 16 k-points, cell with vacuum) on 16 vCPUs (AMD EPYC), summing to 2.6 h.", "Our DFT code, HSE06 single point (48 atoms, 9 k-points, cell with vacuum): 56 min on 32 vCPUs (AMD EPYC).", "Together these used 89 vCPU-hours.", "These runs were for 6 cuts of its faces together."]}}